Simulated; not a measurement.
{"fragment": "CH2CC", "formula": "C3H2", "face": "CsCl-type RuSi(110)", "about": "Part of a network of reactions for the thermal atomic layer deposition of RuSi on itself. The slab was cut from the crystal at rev-vdW-DF2's lattice (a = 2.931 Å), and is 6.3 Å thick, with its lowest 50% of atoms held and Ru and Si outermost. In rev-vdW-DF2 it had the lowest surface energy of 8 endings of 5 low-index faces that aren't polar, each in its smallest cell, at chemical potentials midway between those of the film's equilibria with its two neighbouring solids. In rev-vdW-DF2's tests of this slab with Cl, CO and an adatom, a finer k-mesh than the energies' moved an energy of adsorption by up to 0.03 eV (1.5%), a wider cell (where the site was the same) by 0.02 eV (1.1%), and more held layers by 0.04 eV (2.2%), where the percentages are of those energies' mean size. The film is taken to be this form of the crystal, though it may grow in another, or be amorphous.", "method": "Plane-wave PAW DFT. rev-vdW-DF2 made the structures and vibrations, from starts that learned potentials proposed, and r²SCAN+rVV10, optB88-vdW and RPBE are single points on those structures. optB88-vdW is close kin to rev-vdW-DF2, so their agreement shows little, and RPBE has no dispersion, so it binds large fragments too weakly. A star marks what is adsorbed. Each fragment is alone in its cell on a clean face, where a film that grows is crowded and rough. Energies are electronic, with no zero-point energy unless they say so. The slab is Ru32Si32, with its lowest 32 atoms held, in a cell of 0.97 nm² by 22.5 Å, with a dipole correction. Its k-mesh is 2×2 shifted for structures and 3×3 for energies, which are extrapolated from a Gaussian smearing of 0.2 eV. Each energy had a search for lower electronic states. rev-vdW-DF2's also tested for a magnet, and the other methods have spin only where it found one. Free molecules and solids were relaxed in rev-vdW-DF2 too, in cells and meshes of their own, and each method has one cutoff for them and the slab. Atoms count as bonded within 1.22 times the sum of their covalent radii plus 0.1 Å, and hollows of different stacking aren't told apart. Wavenumbers are with the slab held still, so by the reduced mass the stretch of a bond to one of its atoms is too low, by up to about half where that atom is much the lighter.", "search": "The learned potential PET-MAD relaxed 112 starts, which were made by docking it at random sites. It then tried 64 changes to the lowest. Another learned potential relaxed 144 more starts. DFT relaxed 5 of the proposed structures.", "known_errors": ["Against 9 binding energies of H, O and small molecules on Ru, Rh and Ir, derived from measurements, the mean absolute error was 0.33 eV (29% of the mean size) in rev-vdW-DF2, 0.49 (43%) in r²SCAN+rVV10, 0.33 (29%) in optB88-vdW and 0.29 (25%) in RPBE. In rev-vdW-DF2, all of them were too strong. RPBE's error is mostly that of NH₃ and two alkanes, which it binds too weakly or not at all. In rev-vdW-DF2, 7 differences between them of over 0.2 eV (0.61 on average) were 25% off, and 100% had the right sign. So rev-vdW-DF2 missed our pass mark (0.2 eV and 25%, with differences under 50% off and 85% right in sign). Trends between faces are barely tested. No measured case had a halogen, a precursor or a large ligand, or was on Mo or a compound.", "A random 75 early fragments were searched again, about three times as hard and from another seed. In rev-vdW-DF2 that found a state over 0.1 eV lower (3% of a mean formation energy) in 6 of them, by at most 0.8 eV. The larger ones among them had had about 50 to 65 starts on PET-MAD, where later ones have 112."], "formation_energy_eV": {"reaction": "3 CH4(g) → CH2CC* + 5 H2(g)", "rev-vdW-DF2": 4.27, "r²SCAN+rVV10": 4.75, "optB88-vdW": 4.25, "RPBE": 5.18, "range": "0.93 eV, 20% of their mean size (0.50 eV without RPBE)", "signs": "agree"}, "in_rev-vdW-DF2": {"bonded": "C to 2 Ru and 1 Si; C to 1 Ru", "bonds_to_the_slab_Å": {"C1–Si(s)": [1.84], "C1–Ru(s)": [2.08, 2.17], "C2–Ru(s)": [2.17]}, "own_bonds_Å": {"C1–C2": 1.37, "C2–C3": 1.33, "C3–H4": 1.09, "C3–H5": 1.09}, "bader_charge_e": -1.1, "bader_charges_e": {"C1": -0.97, "C2": -0.25, "C3": 0.02, "H4": 0.04, "H5": 0.05}, "work_function_eV": {"clean": 5.14, "with_it": 4.97}, "d_band_centre_of_the_bonded_atoms_when_clean_eV": -1.33, "largest_move_of_a_slab_atom_Å": 0.31, "wavenumbers_cm-1": "81 144 317 329 380 492 501 641 821 990 1090 1401 1701 3031 3130", "poses_and_their_eV_above_it_on_the_structures_mesh": [["C to 2 Ru and 1 Si; C to 1 Ru", 0.0], ["C to 2 Ru and 1 Si; C to 2 Ru; C to 1 Ru", 0.36], ["C to 2 Ru and 1 Si; C to 1 Ru and 1 Si; C to 1 Si", 0.36], ["C to 2 Ru and 1 Si; C to 1 Ru; C to 1 Si", 0.52]], "structure_Å": "C1 0.00 0.00 1.11; C2 -0.05 -1.07 1.96; C3 -0.06 -1.53 3.21; H4 -0.14 -2.60 3.43; H5 0.01 -0.84 4.05; Si(s) -1.27 0.82 0.06; Ru(s) 1.61 0.55 -0.10; Ru(s) -0.06 -1.81 -0.09"}, "run_times": ["a search for a fragment's poses with the learned potential PET-MAD (69 atoms): 222 s on 16 vCPUs (Intel Xeon).", "relaxations with a learned potential, and not DFT (69 atoms): 9 s on one shared H100.", "rev-vdW-DF2 relaxation of a slab, 6 runs (64 to 69 atoms): 22 to 265 s each on 16 vCPUs (AMD EPYC, Intel Xeon).", "rev-vdW-DF2 single point on a slab, with a search for lower electronic states, 3 runs (64 to 69 atoms): 13 to 394 s each on 16 vCPUs (AMD EPYC, Intel Xeon).", "r²SCAN+rVV10 single point on a slab, with a search for lower electronic states, 2 runs (64 to 69 atoms): 57 to 143 s each on 16 vCPUs (AMD EPYC, Intel Xeon).", "optB88-vdW single point on a slab, with a search for lower electronic states, 2 runs (64 to 69 atoms): 25 to 148 s each on 16 vCPUs (AMD EPYC, Intel Xeon).", "RPBE single point on a slab, with a search for lower electronic states, 2 runs (64 to 69 atoms): 15 to 20 s each on 16 vCPUs (AMD EPYC).", "rev-vdW-DF2 force constants of an adsorbate by finite differences in the DFT code (69 atoms): 277 s on 16 vCPUs (AMD EPYC)."]}